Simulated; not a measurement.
{"formula": "NiSb2O4", "space_group": "P4_2/mbc", "property": "electric field gradients and quadrupole couplings", "method": {"name": "r²SCAN+U (U = 2.4 eV on Ni)", "program": "our DFT code", "known_error": "In our tests on 74 crystals, none a known magnet or with a U, 83 quadrupole couplings lay typically 10% from the measured ones, but small ones can be far off, and in four salts with nearly degenerate d orbitals Fe's Mössbauer splittings were mostly 1.6 to 3 times too large."}, "notes": ["The gradients are for atoms at rest. Vzz is the tensor's principal value of largest size. A coupling is the size of eQVzz/h, for the isotope's tabulated quadrupole moment Q (Stone, IAEA, INDC(NDS)-0833, 2021). A site's number counts its element's sites in the structure's order.", "Spin–orbit coupling is left out, which can move the gradients at and beside Sb. In our tests it moved some heavy elements' by next to nothing, and Bi's in Bi₂Se₃ by over half.", "The gradient at Ni is less sure than the known error says. In our repeats of gradients over 0.3 × 10²¹ V/m² that passed our other checks, our DFT code's and VASP's sizes differed by over a quarter at 17 of 48 sites of Ni and 12 of 44 of Ir, against 4% of all others.", "The gradients are those of the magnetic state, whose order, uneven filling of the orbitals or slight distortion can give a site a gradient or an asymmetry that the structure's symmetry forbids. Where it makes a site's atoms differ, the largest is given. An NQR line leaves out the hyperfine field of that order, which would split it.", "The remaining notes are on the crystal's structure and ground state.", "In our tests on oxides of divalent Mn or Ni, the gap in r²SCAN with a U was mostly too narrow, by up to 1.8 eV.", "r²SCAN+U can choose the wrong magnetic order, or give one to a crystal that really has none."], "caution": "Some of these results are doubtful; see the notes after them.", "values": {"sites": {"Ni": {"Vzz_1e21_V_per_m2": 3.95, "asymmetry": 0.05, "isotope": "61Ni", "quadrupole_coupling_size_MHz": 15.5, "highest_NQR_line_MHz": 7.73}, "Sb": {"Vzz_1e21_V_per_m2": -38.3, "asymmetry": 0.15, "Vzz_axis": "at right angles to c", "isotope": "121Sb", "quadrupole_coupling_size_MHz": 503, "highest_NQR_line_MHz": 150}, "O1": {"Vzz_1e21_V_per_m2": 8.71, "asymmetry": 0.9, "isotope": "17O", "quadrupole_coupling_size_MHz": 5.39, "highest_NQR_line_MHz": 1.45}, "O2": {"Vzz_1e21_V_per_m2": 6.75, "asymmetry": 0.25, "isotope": "17O", "quadrupole_coupling_size_MHz": 4.18, "highest_NQR_line_MHz": 1.24}}}, "structure": {"cell": {"a": 8.436, "c": 5.948}, "sites": [["Ni", "4d", 0, 0.5, 0.25], ["Sb", "8h", 0.1645, 0.1725, 0], ["O", "8g", 0.1767, 0.6767, 0.25], ["O", "8h", 0.1367, 0.4011, 0]], "relaxed_in": "r²SCAN+U (U = 2.4 eV on Ni)", "starting_structure": "a measured one from the Crystallography Open Database"}, "ground_state": {"method": "r²SCAN+U", "program": "our DFT code", "energy_above_hull_meV_per_atom": 0, "magnetic_order": "antiferromagnetic"}, "notes_on_the_results": {"notes": ["Among the atoms of Sb, Vzz lies along 4 different directions.", "By Löwdin's projections, Sb's p orbital along the axis of Vzz holds 0.88 electrons, and the two across it 0.54 each on average. These counts move charge from anions to cations, so they compare only between sites with like neighbours, and to about 0.03 electron. In our tests such counts followed large changes of a gradient, but not always those of about 10%.", "Where the asymmetry is near 1, Vzz's sign and axis say little."]}, "run_times": {"this_property": ["Our DFT code, r²SCAN+U single point with electric field gradients (28 atoms, 175 k-points, spin-polarised): 35 s on 16 vCPUs (AMD EPYC).", "Our DFT code, r²SCAN+U single point (28 atoms, 175 k-points, spin-polarised): 62 s on 16 vCPUs (AMD EPYC).", "Together these used 26 vCPU-minutes."]}}